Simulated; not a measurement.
{"formula": "ScZrFeCo", "space_group": "P4mm", "property": "orbital make-up of the electronic states", "method": {"name": "r²SCAN, with Löwdin's projections of the states", "program": "our DFT code", "known_error": "In our tests on 61 crystals, our DFT code and VASP agreed within 0.05 eV on a centre and 1 point on a share nine times in ten, but another choice of orbitals often changes a share by 10 to 60% of itself, and typically moves a centre by 0.1 eV, or by 0.3 for an early metal's d and 0.7 for a metal's p."}, "notes": ["Our DFT code projects the states on free atoms' orbitals, made orthogonal by Löwdin's method, and our own script averages over energy, so counts and shares are approximate.", "A shell's centre is the mean energy of the middle 80% of its filled states, over all its element's atoms, and its marks are the means around their 10% and 90% points. Its count includes its share of the bonds, so a formally empty shell has one too.", "Energies are from the Fermi level, and states are counted down to −12 eV, or −17 for Sc 3d and Zr 4d. A shell may have gaps between its marks, so its centre is a mean and needn't be a level. Weight in a distant band can pull a mark far out, and the centre too.", "Densities of states are of both spins, and are converged to about 5%, except beside narrow peaks and in dips. Those at the Fermi level are averaged over about 0.1 eV, so beside a steep edge they take in its tail.", "The rest of the states lies in shells that aren't named, such as most elements' outer s, or in no orbital, as between the atoms. Most metals' empty p shells aren't projected on, so their neighbours' counts and shares take in part of that weight.", "The d shell of Sc is wide enough to take in part of the neighbours' states, so its weight in the filled states and at the Fermi level can be too high.", "The remaining notes are on the crystal's structure and ground state.", "r²SCAN puts the magnetic metals Cr, Fe and Co too low in energy beside many of their compounds, so one that has been made can seem unstable, most of all where that element is among its competing phases.", "r²SCAN can give a metal moments that are too large, or that the real one lacks, and can choose the wrong order."], "structure": {"cell": {"a": 3.189, "c": 6.274}, "sites": [["Sc", "1a", 0, 0, 0], ["Zr", "1a", 0, 0, 0.4937], ["Fe", "1b", 0.5, 0.5, 0.2578], ["Co", "1b", 0.5, 0.5, 0.7426]], "relaxed_in": "r²SCAN", "starting_structure": "a calculated one from the Alexandria database"}, "values": {"filled_shells": {"Sc 3d": {"electrons_per_atom": 1.9, "centre_eV": -1.76, "lower_mark_eV": -3.5, "upper_mark_eV": -0.6}, "Zr 4d": {"electrons_per_atom": 3.3, "centre_eV": -2.24, "lower_mark_eV": -3.8, "upper_mark_eV": -0.9}, "Fe 3d": {"electrons_per_atom": 7.0, "centre_eV": -1.48, "lower_mark_eV": -2.8, "upper_mark_eV": -0.4}, "Co 3d": {"electrons_per_atom": 7.8, "centre_eV": -2.07, "lower_mark_eV": -3.3, "upper_mark_eV": -1.1}}, "states_at_the_fermi_level_per_eV_per_atom": 0.41, "mean_states_per_eV_per_atom_in_ranges_from_the_fermi_level": {"−1.5 to 0 eV": 1.48, "−0.3 to 0 eV": 0.58, "0 to 0.3 eV": 0.43, "0 to 1.5 eV": 0.74}, "shares_at_the_fermi_level_percent": {"Fe 3d": 37, "Sc 3d": 17, "Zr 4d": 15, "Co 3d": 7, "the rest": 24}, "states_at_the_fermi_level_per_eV_per_atom_of_its_element": {"Sc 3d": 0.27, "Zr 4d": 0.24, "Fe 3d": 0.61, "Co 3d": 0.12}}, "ground_state": {"method": "r²SCAN", "program": "our DFT code", "energy_above_hull_meV_per_atom": 104, "magnetic_order": "ferrimagnetic"}, "notes_on_the_results": {"notes": ["Within 1.5 eV of the Fermi level the density of states, per eV and atom and averaged over about 0.1 eV, is highest (2.94) at −1.25 eV. It stays above half of that from −2.38 to −0.88 eV, which reaches beyond those 1.5 eV. Within 1.5 eV of the Fermi level it is lowest (0.41) at the Fermi level."]}, "run_times": {"this_property": ["Our DFT code, r²SCAN single point with density of states (4 atoms, 726 k-points, 4,851-point k-mesh for the density of states, spin-polarised): 1.7 min on 4 vCPUs (AMD EPYC).", "Our DFT code, r²SCAN single point with density of states (4 atoms, 2,601 k-points, 4,851-point k-mesh for the density of states, spin-polarised): 43 s on 16 vCPUs (AMD EPYC).", "Together these used 18 vCPU-minutes."]}}